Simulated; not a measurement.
{"material": "amorphous P₀.₇Si₀.₃O₂.₀₁N₀.₂₂ on GaN", "family": "amorphous insulators on GaN and silicon carbide", "design": {"channel": "GaN", "host": "P", "guest": "Si", "share": 0.3, "nitrogen": 0.1}, "what": "one periodic stack of amorphous P₀.₇Si₀.₃O₂.₀₁N₀.₂₂ and GaN(0001), with two interfaces", "formula": "Ga120H18N130O81P26Si11", "method": "Quenched from the melt with the learned potential PET-MAD, and partly relaxed in r²SCAN with the channel's inner planes held. The barriers use this stack's line-up, HSE06 edges for the channel, and dielectric-dependent PBE0 edges for the vibrating glass. The channel is two mirrored halves, whose backs are capped with hydrogen and face each other across a gap.", "check_against_measurements": {"summary": "Barriers for holes were compared with 18 photoemission values from three groups, mostly of simple oxides on GaN. A change of insulator within one group's values was 0.63 eV off, against 1.03 eV for predicting no change, but among the metal oxides alone it was hardly better than predicting no change. Barriers for electrons failed the same check (1.6 eV off, no better than no change), and oxynitrides, the interface's own dipole and the other properties are unchecked.", "properties": {"barrier for holes": {"bar": "missed, with an error in a change of 0.63 eV, where 0.5 was allowed and predicting no change gives 1.03", "least_change_taken_as_resolved": "0.65 eV"}}, "failed": {"barrier for electrons": "an error in a change of 1.63 eV, against a bar of 0.50 and 1.60 for predicting no change"}}, "known_limit": "Against 12 measured cases on GaN and SiC, ten of this method's conduction edges were within about 0.8 eV, as often high as low. MgO's was about 3 eV too low, and that of an oxide of Al and Ti 1.5 eV too high. So a change in the barrier for electrons between insulators was no better than predicting none.", "caveats": ["By our own rule, a cell is partly crystallised if its cations' strongest Bragg peak is over half a perfect crystal's. Glassy ones have 0.15 to 0.4 of it, and some lie between.", "The hybrid's gaps of these glasses can miss those of real films by about 2 eV either way. Silica's is 9.9 eV against a measured 8.9 (Afanas'ev and Stesmans, 2000), and MgO's barriers on GaN are 2.3 eV for holes and 0.1 for electrons, against a measured 1.2 and 2.8 (Supardan and colleagues, 2019)."], "quench_ps": 14.1, "partly_crystallised": false, "strongest_bragg_peak_of_the_cations": 0.231, "barriers_ev": {"electrons": 4.983, "holes": 0.725}, "r2scan_gap_at_one_k_point_ev": 0.483, "largest_force_left_ev_angstrom": 0.039, "structure_from_learned_potential": {"lattice_angstrom": [[9.567, 5.524, 0.0], [-9.567, 5.524, 0.0], [0.0, 0.0, 48.137]], "sites_fractional": [["Ga", 0.002, 0.5078, 0.5828], ["Ga", 0.1761, 0.8355, 0.5788], ["Ga", 0.0003, 0.0029, 0.5832], ["Ga", 0.1711, 0.3373, 0.5846], ["Ga", 0.3325, 0.6673, 0.5813], ["Ga", 0.3254, 0.159, 0.5822], ["Ga", 0.5063, 0.4996, 0.5823], ["Ga", 0.6558, 0.8256, 0.5828], ["Ga", 0.5054, 0.011, 0.5832], ["Ga", 0.6723, 0.3359, 0.5821], ["Ga", 0.8383, 0.6729, 0.5844], ["Ga", 0.836, 0.1693, 0.5835], ["N", 0.1677, 0.667, 0.5669], ["N", 0.3391, 0.0031, 0.5676], ["N", 0.1631, 0.1688, 0.5694], ["N", 0.3393, 0.5017, 0.5701], ["N", 0.4977, 0.8391, 0.5699], ["N", 0.4975, 0.3281, 0.5709], ["N", 0.6713, 0.6685, 0.5695], ["N", 0.8276, 0.9957, 0.5709], ["N", 0.6737, 0.1701, 0.5686], ["N", 0.835, 0.5074, 0.5698], ["N", 0.0059, 0.8373, 0.5705], ["N", 0.0038, 0.3389, 0.5713], ["Ga", 0.1665, 0.6661, 0.5276], ["Ga", 0.3349, 0.0008, 0.5279], ["Ga", 0.1659, 0.1671, 0.529], ["Ga", 0.3338, 0.4997, 0.5292], ["Ga", 0.4996, 0.8347, 0.5291], ["Ga", 0.4996, 0.3322, 0.5293], ["Ga", 0.6678, 0.6671, 0.5289], ["Ga", 0.8322, 0.9995, 0.5295], ["Ga", 0.6677, 0.1667, 0.5287], ["Ga", 0.8339, 0.5015, 0.5291], ["Ga", 0.0001, 0.8336, 0.5291], ["Ga", 0.0008, 0.3343, 0.5298], ["N", 0.0, 0.5, 0.5156], ["N", 0.1667, 0.8333, 0.5156], ["N", 0.0, 0.0, 0.5156], ["N", 0.1667, 0.3333, 0.5156], ["N", 0.3333, 0.6667, 0.5156], ["N", 0.3333, 0.1667, 0.5156], ["N", 0.5, 0.5, 0.5156], ["N", 0.6667, 0.8333, 0.5156], ["N", 0.5, 0.0, 0.5156], ["N", 0.6667, 0.3333, 0.5156], ["N", 0.8333, 0.6667, 0.5156], ["N", 0.8333, 0.1667, 0.5156], ["Ga", 0.0, 0.5, 0.475], ["Ga", 0.1667, 0.8333, 0.475], ["Ga", 0.0, 0.0, 0.475], ["Ga", 0.1667, 0.3333, 0.475], ["Ga", 0.3333, 0.6667, 0.475], ["Ga", 0.3333, 0.1667, 0.475], ["Ga", 0.5, 0.5, 0.475], ["Ga", 0.6667, 0.8333, 0.475], ["Ga", 0.5, 0.0, 0.475], ["Ga", 0.6667, 0.3333, 0.475], ["Ga", 0.8333, 0.6667, 0.475], ["Ga", 0.8333, 0.1667, 0.475], ["N", 0.1667, 0.6667, 0.4617], ["N", 0.3333, 1.0, 0.4617], ["N", 0.1667, 0.1667, 0.4617], ["N", 0.3333, 0.5, 0.4617], ["N", 0.5, 0.8333, 0.4617], ["N", 0.5, 0.3333, 0.4617], ["N", 0.6667, 0.6667, 0.4617], ["N", 0.8333, 1.0, 0.4617], ["N", 0.6667, 0.1667, 0.4617], ["N", 0.8333, 0.5, 0.4617], ["N", 0.0, 0.8333, 0.4617], ["N", 1.0, 0.3333, 0.4617], ["Ga", 0.1667, 0.6667, 0.421], ["Ga", 0.3333, 1.0, 0.421], ["Ga", 0.1667, 0.1667, 0.421], ["Ga", 0.3333, 0.5, 0.421], ["Ga", 0.5, 0.8333, 0.421], ["Ga", 0.5, 0.3333, 0.421], ["Ga", 0.6667, 0.6667, 0.421], ["Ga", 0.8333, 1.0, 0.421], ["Ga", 0.6667, 0.1667, 0.421], ["Ga", 0.8333, 0.5, 0.421], ["Ga", 0.0, 0.8333, 0.421], ["Ga", 1.0, 0.3333, 0.421], ["N", 0.0, 0.5, 0.4077], ["N", 0.1667, 0.8333, 0.4077], ["N", 0.0, 0.0, 0.4077], ["N", 0.1667, 0.3333, 0.4077], ["N", 0.3333, 0.6667, 0.4077], ["N", 0.3333, 0.1667, 0.4077], ["N", 0.5, 0.5, 0.4077], ["N", 0.6667, 0.8333, 0.4077], ["N", 0.5, 0.0, 0.4077], ["N", 0.6667, 0.3333, 0.4077], ["N", 0.8333, 0.6667, 0.4077], ["N", 0.8333, 0.1667, 0.4077], ["Ga", 0.0, 0.5, 0.3671], ["Ga", 0.1667, 0.8333, 0.3671], ["Ga", 0.0, 0.0, 0.3671], ["Ga", 0.1667, 0.3333, 0.3671], ["Ga", 0.3333, 0.6667, 0.3671], ["Ga", 0.3333, 0.1667, 0.3671], ["Ga", 0.5, 0.5, 0.3671], ["Ga", 0.6667, 0.8333, 0.3671], ["Ga", 0.5, 0.0, 0.3671], ["Ga", 0.6667, 0.3333, 0.3671], ["Ga", 0.8333, 0.6667, 0.3671], ["Ga", 0.8333, 0.1667, 0.3671], ["N", 0.1667, 0.6667, 0.3538], ["N", 0.3333, 1.0, 0.3538], ["N", 0.1667, 0.1667, 0.3538], ["N", 0.3333, 0.5, 0.3538], ["N", 0.5, 0.8333, 0.3538], ["N", 0.5, 0.3333, 0.3538], ["N", 0.6667, 0.6667, 0.3538], ["N", 0.8333, 1.0, 0.3538], ["N", 0.6667, 0.1667, 0.3538], ["N", 0.8333, 0.5, 0.3538], ["N", 0.0, 0.8333, 0.3538], ["N", 1.0, 0.3333, 0.3538], ["H", 0.3333, 1.0, 0.3326], ["H", 0.1667, 0.1667, 0.3326], ["H", 0.3333, 0.5, 0.3326], ["H", 0.5, 0.8333, 0.3326], ["H", 0.6667, 0.6667, 0.3326], ["H", 0.6667, 0.1667, 0.3326], ["H", 0.8333, 0.5, 0.3326], ["H", 0.0, 0.8333, 0.3326], ["H", 1.0, 0.3333, 0.3326], ["Ga", 0.9937, 0.4934, 0.9998], ["Ga", 0.152, 0.817, 0.9925], ["Ga", 0.0092, 0.0077, 0.0006], ["Ga", 0.1699, 0.3371, 0.0], ["Ga", 0.3402, 0.6636, 0.0021], ["Ga", 0.3375, 0.174, 0.0035], ["Ga", 0.497, 0.5021, 0.9996], ["Ga", 0.665, 0.8385, 0.9996], ["Ga", 0.4967, 0.9986, 0.0012], ["Ga", 0.6625, 0.3299, 0.0029], ["Ga", 0.8296, 0.665, 0.0055], ["Ga", 0.8306, 0.1696, 0.9997], ["N", 0.1664, 0.6646, 0.0108], ["N", 0.3225, 0.9923, 0.0102], ["N", 0.1678, 0.1712, 0.0148], ["N", 0.3328, 0.4949, 0.016], ["N", 0.5009, 0.835, 0.0146], ["N", 0.502, 0.3386, 0.016], ["N", 0.6654, 0.6717, 0.0122], ["N", 0.8375, 0.0028, 0.0115], ["N", 0.6629, 0.1632, 0.0147], ["N", 0.8301, 0.4994, 0.0144], ["N", 0.0001, 0.8331, 0.0113], ["N", 0.9994, 0.3318, 0.0131], ["Ga", 0.1668, 0.6673, 0.0528], ["Ga", 0.3311, 0.9978, 0.0528], ["Ga", 0.167, 0.1685, 0.0547], ["Ga", 0.3331, 0.4985, 0.0551], ["Ga", 0.5003, 0.8335, 0.0546], ["Ga", 0.5003, 0.3345, 0.0552], ["Ga", 0.6645, 0.6669, 0.0542], ["Ga", 0.8341, 0.0008, 0.0533], ["Ga", 0.6663, 0.1658, 0.0546], ["Ga", 0.833, 0.4987, 0.0551], ["Ga", 0.0026, 0.835, 0.0538], ["Ga", 0.0005, 0.333, 0.0537], ["N", 0.0, 0.5, 0.0672], ["N", 0.1667, 0.8333, 0.0672], ["N", 0.0, 0.0, 0.0672], ["N", 0.1667, 0.3333, 0.0672], ["N", 0.3333, 0.6667, 0.0672], ["N", 0.3333, 0.1667, 0.0672], ["N", 0.5, 0.5, 0.0672], ["N", 0.6667, 0.8333, 0.0672], ["N", 0.5, 0.0, 0.0672], ["N", 0.6667, 0.3333, 0.0672], ["N", 0.8333, 0.6667, 0.0672], ["N", 0.8333, 0.1667, 0.0672], ["Ga", 0.0, 0.5, 0.1079], ["Ga", 0.1667, 0.8333, 0.1079], ["Ga", 0.0, 0.0, 0.1079], ["Ga", 0.1667, 0.3333, 0.1079], ["Ga", 0.3333, 0.6667, 0.1079], ["Ga", 0.3333, 0.1667, 0.1079], ["Ga", 0.5, 0.5, 0.1079], ["Ga", 0.6667, 0.8333, 0.1079], ["Ga", 0.5, 0.0, 0.1079], ["Ga", 0.6667, 0.3333, 0.1079], ["Ga", 0.8333, 0.6667, 0.1079], ["Ga", 0.8333, 0.1667, 0.1079], ["N", 0.1667, 0.6667, 0.1212], ["N", 0.3333, 1.0, 0.1212], ["N", 0.1667, 0.1667, 0.1212], ["N", 0.3333, 0.5, 0.1212], ["N", 0.5, 0.8333, 0.1212], ["N", 0.5, 0.3333, 0.1212], ["N", 0.6667, 0.6667, 0.1212], ["N", 0.8333, 1.0, 0.1212], ["N", 0.6667, 0.1667, 0.1212], ["N", 0.8333, 0.5, 0.1212], ["N", 0.0, 0.8333, 0.1212], ["N", 1.0, 0.3333, 0.1212], ["Ga", 0.1667, 0.6667, 0.1619], ["Ga", 0.3333, 1.0, 0.1619], ["Ga", 0.1667, 0.1667, 0.1619], ["Ga", 0.3333, 0.5, 0.1619], ["Ga", 0.5, 0.8333, 0.1619], ["Ga", 0.5, 0.3333, 0.1619], ["Ga", 0.6667, 0.6667, 0.1619], ["Ga", 0.8333, 1.0, 0.1619], ["Ga", 0.6667, 0.1667, 0.1619], ["Ga", 0.8333, 0.5, 0.1619], ["Ga", 0.0, 0.8333, 0.1619], ["Ga", 1.0, 0.3333, 0.1619], ["N", 0.0, 0.5, 0.1752], ["N", 0.1667, 0.8333, 0.1752], ["N", 0.0, 0.0, 0.1752], ["N", 0.1667, 0.3333, 0.1752], ["N", 0.3333, 0.6667, 0.1752], ["N", 0.3333, 0.1667, 0.1752], ["N", 0.5, 0.5, 0.1752], ["N", 0.6667, 0.8333, 0.1752], ["N", 0.5, 0.0, 0.1752], ["N", 0.6667, 0.3333, 0.1752], ["N", 0.8333, 0.6667, 0.1752], ["N", 0.8333, 0.1667, 0.1752], ["Ga", 0.0, 0.5, 0.2158], ["Ga", 0.1667, 0.8333, 0.2158], ["Ga", 0.0, 0.0, 0.2158], ["Ga", 0.1667, 0.3333, 0.2158], ["Ga", 0.3333, 0.6667, 0.2158], ["Ga", 0.3333, 0.1667, 0.2158], ["Ga", 0.5, 0.5, 0.2158], ["Ga", 0.6667, 0.8333, 0.2158], ["Ga", 0.5, 0.0, 0.2158], ["Ga", 0.6667, 0.3333, 0.2158], ["Ga", 0.8333, 0.6667, 0.2158], ["Ga", 0.8333, 0.1667, 0.2158], ["N", 0.1667, 0.6667, 0.2291], ["N", 0.3333, 1.0, 0.2291], ["N", 0.1667, 0.1667, 0.2291], ["N", 0.3333, 0.5, 0.2291], ["N", 0.5, 0.8333, 0.2291], ["N", 0.5, 0.3333, 0.2291], ["N", 0.6667, 0.6667, 0.2291], ["N", 0.8333, 1.0, 0.2291], ["N", 0.6667, 0.1667, 0.2291], ["N", 0.8333, 0.5, 0.2291], ["N", 0.0, 0.8333, 0.2291], ["N", 1.0, 0.3333, 0.2291], ["H", 0.3333, 1.0, 0.2503], ["H", 0.1667, 0.1667, 0.2503], ["H", 0.3333, 0.5, 0.2503], ["H", 0.5, 0.8333, 0.2503], ["H", 0.6667, 0.6667, 0.2503], ["H", 0.6667, 0.1667, 0.2503], ["H", 0.8333, 0.5, 0.2503], ["H", 0.0, 0.8333, 0.2503], ["H", 1.0, 0.3333, 0.2503], ["O", 0.4415, 0.0677, 0.7459], ["O", 0.3475, 0.2952, 0.6597], ["O", 0.9339, 0.4718, 0.9639], ["O", 0.4659, 0.8663, 0.6867], ["O", 0.0672, 0.3656, 0.8756], ["O", 0.7069, 0.4816, 0.8856], ["P", 0.4097, 0.1115, 0.8619], ["O", 0.865, 0.3802, 0.8612], ["O", 0.2891, 0.1266, 0.8765], ["P", 0.2291, 0.7113, 0.8207], ["P", 0.8385, 0.9956, 0.8346], ["O", 0.075, 0.87, 0.6491], ["P", 0.2936, 0.8182, 0.8786], ["O", 0.7297, 0.2292, 0.8201], ["O", 0.7149, 0.1783, 0.6593], ["O", 0.3314, 0.03, 0.6638], ["Si", 0.9325, 0.3706, 0.8932], ["O", 0.9162, 0.1581, 0.847], ["O", 0.5514, 0.7406, 0.6171], ["O", 0.6111, 0.2873, 0.966], ["P", 0.7752, 0.15, 0.7947], ["O", 0.5483, 0.2284, 0.8749], ["O", 0.4578, 0.491, 0.7275], ["P", 0.801, 0.375, 0.8326], ["O", 0.9751, 0.3581, 0.708], ["O", 0.8133, 0.7294, 0.8777], ["N", 0.75, 0.3053, 0.9107], ["O", 0.6385, 0.6281, 0.8454], ["O", 0.5586, 0.4841, 0.9639], ["P", 0.5677, 0.9139, 0.709], ["O", 0.4656, 0.7988, 0.9263], ["O", 0.103, 0.7247, 0.8054], ["O", 0.1977, 0.3723, 0.962], ["O", 0.6186, 0.6893, 0.6629], ["O", 0.6984, 0.4293, 0.8363], ["P", 0.9419, 0.6364, 0.809], ["O", 0.8645, 0.1716, 0.6216], ["O", 0.1656, 0.3723, 0.6761], ["O", 0.2113, 0.1825, 0.92], ["O", 0.2515, 0.0776, 0.616], ["O", 0.7169, 0.9591, 0.6504], ["Si", 0.2346, 0.9595, 0.6369], ["O", 0.662, 0.032, 0.9231], ["P", 0.8176, 0.1254, 0.6515], ["P", 0.5265, 0.6217, 0.6368], ["O", 0.1767, 0.6807, 0.6625], ["O", 0.1893, 0.3216, 0.6217], ["O", 0.3464, 0.5476, 0.9168], ["P", 0.1323, 0.0963, 0.7168], ["O", 0.3822, 0.541, 0.6504], ["Si", 0.261, 0.3739, 0.651], ["N", 0.6459, 0.1012, 0.7749], ["P", 0.1682, 0.6632, 0.6326], ["O", 0.4037, 0.1042, 0.8321], ["P", 0.633, 0.3381, 0.8998], ["P", 0.0284, 0.278, 0.6939], ["O", 0.0189, 0.957, 0.7232], ["P", 0.4493, 0.6896, 0.9029], ["O", 0.1969, 0.7737, 0.8545], ["Si", 0.1407, 0.8621, 0.9257], ["O", 0.9138, 0.477, 0.8116], ["O", 0.3656, 0.7272, 0.8803], ["P", 0.5664, 0.0402, 0.7484], ["N", 0.7281, 0.9028, 0.8578], ["P", 0.5607, 0.4898, 0.7463], ["N", 0.3556, 0.2357, 0.9653], ["Si", 0.7234, 0.8507, 0.6723], ["O", 0.872, 0.8571, 0.6676], ["P", 0.1484, 0.0756, 0.8935], ["Si", 0.7542, 0.5825, 0.8563], ["Si", 0.4151, 0.1949, 0.7357], ["O", 0.4067, 0.9775, 0.8774], ["P", 0.5173, 0.3376, 0.9523], ["O", 0.2315, 0.8298, 0.6183], ["N", 0.8588, 0.6493, 0.7855], ["O", 0.8465, 0.7169, 0.6233], ["N", 0.5156, 0.3238, 0.9202], ["O", 0.5509, 0.5157, 0.6209], ["O", 0.2256, 0.8001, 0.9071], ["O", 0.1922, 0.295, 0.8398], ["O", 0.7233, 0.5872, 0.7388], ["N", 0.5815, 0.699, 0.8926], ["O", 0.9091, 0.6618, 0.8393], ["O", 0.1857, 0.5673, 0.828], ["P", 0.379, 0.1862, 0.6739], ["O", 0.9405, 0.9597, 0.8243], ["O", 0.516, 0.0624, 0.6199], ["O", 0.7764, 0.8189, 0.7659], ["O", 0.6438, 0.0782, 0.7184], ["O", 0.7101, 0.3356, 0.6185], ["O", 0.5091, 0.8769, 0.7408], ["O", 0.7996, 0.1823, 0.9635], ["O", 0.5291, 0.3346, 0.7521], ["O", 0.5905, 0.5607, 0.7763], ["O", 0.9275, 0.2471, 0.9146], ["O", 0.0894, 0.2132, 0.7167], ["Si", 0.2868, 0.5272, 0.9495], ["O", 0.4539, 0.2207, 0.7029], ["P", 0.7561, 0.679, 0.7681], ["O", 0.9602, 0.978, 0.6214], ["P", 0.0721, 0.2523, 0.8574], ["N", 0.071, 0.9235, 0.9031], ["O", 0.6876, 0.878, 0.704], ["O", 0.0616, 0.1301, 0.8798], ["O", 0.4151, 0.6289, 0.97], ["O", 0.2116, 0.1124, 0.6892], ["P", 0.6935, 0.755, 0.8677], ["P", 0.9363, 0.8536, 0.639], ["P", 0.2267, 0.1213, 0.9481], ["O", 0.0221, 0.5782, 0.6189], ["O", 0.7426, 0.0154, 0.812], ["O", 0.5261, 0.2507, 0.6575], ["O", 0.1949, 0.6027, 0.9494], ["O", 0.2546, 0.1543, 0.7401], ["N", 0.0691, 0.7475, 0.9524], ["N", 0.9279, 0.1506, 0.6739], ["P", 0.578, 0.9187, 0.9449], ["O", 0.0076, 0.5248, 0.9097], ["O", 0.2661, 0.6251, 0.6172], ["O", 0.3637, 0.8258, 0.8118], ["O", 0.6675, 0.8738, 0.961], ["Si", 0.0424, 0.5819, 0.942], ["Si", 0.783, 0.1968, 0.9311], ["Si", 0.6129, 0.2039, 0.6377], ["O", 0.9184, 0.2418, 0.7862], ["O", 0.2659, 0.0064, 0.9415], ["O", 0.4914, 0.9591, 0.9631], ["O", 0.0876, 0.0513, 0.9636]]}, "structure_after_r2scan": {"lattice_angstrom": [[9.567, 5.524, 0.0], [-9.567, 5.524, 0.0], [0.0, 0.0, 48.137]], "sites_fractional": [["Ga", 0.0011, 0.5063, 0.5827], ["Ga", 0.1756, 0.8344, 0.5792], ["Ga", 0.9996, 0.0011, 0.5833], ["Ga", 0.1704, 0.3359, 0.5848], ["Ga", 0.3325, 0.6661, 0.5817], ["Ga", 0.3243, 0.1572, 0.5825], ["Ga", 0.5049, 0.4979, 0.5825], ["Ga", 0.6544, 0.8235, 0.583], ["Ga", 0.5046, 0.0101, 0.5834], ["Ga", 0.6708, 0.3339, 0.5826], ["Ga", 0.8372, 0.6711, 0.5842], ["Ga", 0.8351, 0.1674, 0.5835], ["N", 0.1675, 0.6663, 0.567], ["N", 0.3382, 0.0017, 0.5676], ["N", 0.1623, 0.1673, 0.5694], ["N", 0.3385, 0.5006, 0.5701], ["N", 0.4971, 0.8381, 0.57], ["N", 0.4965, 0.3268, 0.5709], ["N", 0.6702, 0.6668, 0.5694], ["N", 0.827, 0.9941, 0.5708], ["N", 0.6732, 0.1692, 0.5686], ["N", 0.8337, 0.5053, 0.5698], ["N", 0.0053, 0.8357, 0.5703], ["N", 0.0032, 0.3375, 0.5712], ["Ga", 0.1666, 0.6662, 0.5278], ["Ga", 0.3349, 0.0007, 0.5281], ["Ga", 0.1659, 0.167, 0.5292], ["Ga", 0.3336, 0.4995, 0.5294], ["Ga", 0.4995, 0.8347, 0.5293], ["Ga", 0.4993, 0.332, 0.5296], ["Ga", 0.6676, 0.667, 0.529], ["Ga", 0.8319, 0.9992, 0.5297], ["Ga", 0.6676, 0.1666, 0.5289], ["Ga", 0.8335, 0.5012, 0.5293], ["Ga", 0.0002, 0.8335, 0.5293], ["Ga", 0.0008, 0.3341, 0.5299], ["N", 0.0, 0.5, 0.5156], ["N", 0.1667, 0.8333, 0.5156], ["N", 0.0, 0.0, 0.5156], ["N", 0.1667, 0.3333, 0.5156], ["N", 0.3333, 0.6667, 0.5156], ["N", 0.3333, 0.1667, 0.5156], ["N", 0.5, 0.5, 0.5156], ["N", 0.6667, 0.8333, 0.5156], ["N", 0.5, 0.0, 0.5156], ["N", 0.6667, 0.3333, 0.5156], ["N", 0.8333, 0.6667, 0.5156], ["N", 0.8333, 0.1667, 0.5156], ["Ga", 0.0, 0.5, 0.475], ["Ga", 0.1667, 0.8333, 0.475], ["Ga", 0.0, 0.0, 0.475], ["Ga", 0.1667, 0.3333, 0.475], ["Ga", 0.3333, 0.6667, 0.475], ["Ga", 0.3333, 0.1667, 0.475], ["Ga", 0.5, 0.5, 0.475], ["Ga", 0.6667, 0.8333, 0.475], ["Ga", 0.5, 0.0, 0.475], ["Ga", 0.6667, 0.3333, 0.475], ["Ga", 0.8333, 0.6667, 0.475], ["Ga", 0.8333, 0.1667, 0.475], ["N", 0.1667, 0.6667, 0.4617], ["N", 0.3333, 1.0, 0.4617], ["N", 0.1667, 0.1667, 0.4617], ["N", 0.3333, 0.5, 0.4617], ["N", 0.5, 0.8333, 0.4617], ["N", 0.5, 0.3333, 0.4617], ["N", 0.6667, 0.6667, 0.4617], ["N", 0.8333, 1.0, 0.4617], ["N", 0.6667, 0.1667, 0.4617], ["N", 0.8333, 0.5, 0.4617], ["N", 0.0, 0.8333, 0.4617], ["N", 1.0, 0.3333, 0.4617], ["Ga", 0.1667, 0.6667, 0.421], ["Ga", 0.3333, 1.0, 0.421], ["Ga", 0.1667, 0.1667, 0.421], ["Ga", 0.3333, 0.5, 0.421], ["Ga", 0.5, 0.8333, 0.421], ["Ga", 0.5, 0.3333, 0.421], ["Ga", 0.6667, 0.6667, 0.421], ["Ga", 0.8333, 1.0, 0.421], ["Ga", 0.6667, 0.1667, 0.421], ["Ga", 0.8333, 0.5, 0.421], ["Ga", 0.0, 0.8333, 0.421], ["Ga", 1.0, 0.3333, 0.421], ["N", 0.0, 0.5, 0.4077], ["N", 0.1667, 0.8333, 0.4077], ["N", 0.0, 0.0, 0.4077], ["N", 0.1667, 0.3333, 0.4077], ["N", 0.3333, 0.6667, 0.4077], ["N", 0.3333, 0.1667, 0.4077], ["N", 0.5, 0.5, 0.4077], ["N", 0.6667, 0.8333, 0.4077], ["N", 0.5, 0.0, 0.4077], ["N", 0.6667, 0.3333, 0.4077], ["N", 0.8333, 0.6667, 0.4077], ["N", 0.8333, 0.1667, 0.4077], ["Ga", 0.0, 0.5, 0.3671], ["Ga", 0.1667, 0.8333, 0.3671], ["Ga", 0.0, 0.0, 0.3671], ["Ga", 0.1667, 0.3333, 0.3671], ["Ga", 0.3333, 0.6667, 0.3671], ["Ga", 0.3333, 0.1667, 0.3671], ["Ga", 0.5, 0.5, 0.3671], ["Ga", 0.6667, 0.8333, 0.3671], ["Ga", 0.5, 0.0, 0.3671], ["Ga", 0.6667, 0.3333, 0.3671], ["Ga", 0.8333, 0.6667, 0.3671], ["Ga", 0.8333, 0.1667, 0.3671], ["N", 0.1667, 0.6667, 0.3538], ["N", 0.3333, 1.0, 0.3538], ["N", 0.1667, 0.1667, 0.3538], ["N", 0.3333, 0.5, 0.3538], ["N", 0.5, 0.8333, 0.3538], ["N", 0.5, 0.3333, 0.3538], ["N", 0.6667, 0.6667, 0.3538], ["N", 0.8333, 1.0, 0.3538], ["N", 0.6667, 0.1667, 0.3538], ["N", 0.8333, 0.5, 0.3538], ["N", 0.0, 0.8333, 0.3538], ["N", 1.0, 0.3333, 0.3538], ["H", 0.3333, 1.0, 0.3326], ["H", 0.1667, 0.1667, 0.3326], ["H", 0.3333, 0.5, 0.3326], ["H", 0.5, 0.8333, 0.3326], ["H", 0.6667, 0.6667, 0.3326], ["H", 0.6667, 0.1667, 0.3326], ["H", 0.8333, 0.5, 0.3326], ["H", 0.0, 0.8333, 0.3326], ["H", 1.0, 0.3333, 0.3326], ["Ga", 0.9942, 0.4928, 0.9994], ["Ga", 0.1515, 0.8149, 0.9916], ["Ga", 0.0102, 0.007, 0.0], ["Ga", 0.1705, 0.3366, 0.9996], ["Ga", 0.3404, 0.6627, 0.0015], ["Ga", 0.3383, 0.1741, 0.003], ["Ga", 0.4972, 0.5027, 0.9988], ["Ga", 0.6655, 0.8382, 0.9991], ["Ga", 0.4975, 0.9984, 0.0006], ["Ga", 0.6631, 0.3295, 0.0025], ["Ga", 0.83, 0.6642, 0.0046], ["Ga", 0.8313, 0.169, 0.9993], ["N", 0.1669, 0.6639, 0.0107], ["N", 0.3237, 0.9924, 0.0101], ["N", 0.1684, 0.171, 0.0146], ["N", 0.3331, 0.4945, 0.0159], ["N", 0.5013, 0.8345, 0.0144], ["N", 0.5028, 0.339, 0.0158], ["N", 0.6659, 0.6713, 0.0121], ["N", 0.8384, 0.0022, 0.0115], ["N", 0.6638, 0.1629, 0.0145], ["N", 0.8306, 0.499, 0.0142], ["N", 0.0007, 0.8322, 0.0111], ["N", 1.0, 0.3313, 0.0129], ["Ga", 0.1669, 0.6673, 0.0525], ["Ga", 0.3312, 0.9976, 0.0525], ["Ga", 0.1671, 0.1686, 0.0544], ["Ga", 0.3331, 0.4984, 0.0549], ["Ga", 0.5002, 0.8335, 0.0543], ["Ga", 0.5003, 0.3346, 0.0549], ["Ga", 0.6646, 0.6668, 0.0539], ["Ga", 0.8342, 0.0008, 0.053], ["Ga", 0.6662, 0.1656, 0.0544], ["Ga", 0.833, 0.4988, 0.0548], ["Ga", 0.0025, 0.8347, 0.0534], ["Ga", 0.0006, 0.333, 0.0535], ["N", 0.0, 0.5, 0.0672], ["N", 0.1667, 0.8333, 0.0672], ["N", 0.0, 0.0, 0.0672], ["N", 0.1667, 0.3333, 0.0672], ["N", 0.3333, 0.6667, 0.0672], ["N", 0.3333, 0.1667, 0.0672], ["N", 0.5, 0.5, 0.0672], ["N", 0.6667, 0.8333, 0.0672], ["N", 0.5, 0.0, 0.0672], ["N", 0.6667, 0.3333, 0.0672], ["N", 0.8333, 0.6667, 0.0672], ["N", 0.8333, 0.1667, 0.0672], ["Ga", 0.0, 0.5, 0.1079], ["Ga", 0.1667, 0.8333, 0.1079], ["Ga", 0.0, 0.0, 0.1079], ["Ga", 0.1667, 0.3333, 0.1079], ["Ga", 0.3333, 0.6667, 0.1079], ["Ga", 0.3333, 0.1667, 0.1079], ["Ga", 0.5, 0.5, 0.1079], ["Ga", 0.6667, 0.8333, 0.1079], ["Ga", 0.5, 0.0, 0.1079], ["Ga", 0.6667, 0.3333, 0.1079], ["Ga", 0.8333, 0.6667, 0.1079], ["Ga", 0.8333, 0.1667, 0.1079], ["N", 0.1667, 0.6667, 0.1212], ["N", 0.3333, 1.0, 0.1212], ["N", 0.1667, 0.1667, 0.1212], ["N", 0.3333, 0.5, 0.1212], ["N", 0.5, 0.8333, 0.1212], ["N", 0.5, 0.3333, 0.1212], ["N", 0.6667, 0.6667, 0.1212], ["N", 0.8333, 1.0, 0.1212], ["N", 0.6667, 0.1667, 0.1212], ["N", 0.8333, 0.5, 0.1212], ["N", 0.0, 0.8333, 0.1212], ["N", 1.0, 0.3333, 0.1212], ["Ga", 0.1667, 0.6667, 0.1619], ["Ga", 0.3333, 1.0, 0.1619], ["Ga", 0.1667, 0.1667, 0.1619], ["Ga", 0.3333, 0.5, 0.1619], ["Ga", 0.5, 0.8333, 0.1619], ["Ga", 0.5, 0.3333, 0.1619], ["Ga", 0.6667, 0.6667, 0.1619], ["Ga", 0.8333, 1.0, 0.1619], ["Ga", 0.6667, 0.1667, 0.1619], ["Ga", 0.8333, 0.5, 0.1619], ["Ga", 0.0, 0.8333, 0.1619], ["Ga", 1.0, 0.3333, 0.1619], ["N", 0.0, 0.5, 0.1752], ["N", 0.1667, 0.8333, 0.1752], ["N", 0.0, 0.0, 0.1752], ["N", 0.1667, 0.3333, 0.1752], ["N", 0.3333, 0.6667, 0.1752], ["N", 0.3333, 0.1667, 0.1752], ["N", 0.5, 0.5, 0.1752], ["N", 0.6667, 0.8333, 0.1752], ["N", 0.5, 0.0, 0.1752], ["N", 0.6667, 0.3333, 0.1752], ["N", 0.8333, 0.6667, 0.1752], ["N", 0.8333, 0.1667, 0.1752], ["Ga", 0.0, 0.5, 0.2158], ["Ga", 0.1667, 0.8333, 0.2158], ["Ga", 0.0, 0.0, 0.2158], ["Ga", 0.1667, 0.3333, 0.2158], ["Ga", 0.3333, 0.6667, 0.2158], ["Ga", 0.3333, 0.1667, 0.2158], ["Ga", 0.5, 0.5, 0.2158], ["Ga", 0.6667, 0.8333, 0.2158], ["Ga", 0.5, 0.0, 0.2158], ["Ga", 0.6667, 0.3333, 0.2158], ["Ga", 0.8333, 0.6667, 0.2158], ["Ga", 0.8333, 0.1667, 0.2158], ["N", 0.1667, 0.6667, 0.2291], ["N", 0.3333, 1.0, 0.2291], ["N", 0.1667, 0.1667, 0.2291], ["N", 0.3333, 0.5, 0.2291], ["N", 0.5, 0.8333, 0.2291], ["N", 0.5, 0.3333, 0.2291], ["N", 0.6667, 0.6667, 0.2291], ["N", 0.8333, 1.0, 0.2291], ["N", 0.6667, 0.1667, 0.2291], ["N", 0.8333, 0.5, 0.2291], ["N", 0.0, 0.8333, 0.2291], ["N", 1.0, 0.3333, 0.2291], ["H", 0.3333, 1.0, 0.2503], ["H", 0.1667, 0.1667, 0.2503], ["H", 0.3333, 0.5, 0.2503], ["H", 0.5, 0.8333, 0.2503], ["H", 0.6667, 0.6667, 0.2503], ["H", 0.6667, 0.1667, 0.2503], ["H", 0.8333, 0.5, 0.2503], ["H", 0.0, 0.8333, 0.2503], ["H", 1.0, 0.3333, 0.2503], ["O", 0.4359, 0.0605, 0.7459], ["O", 0.3457, 0.2908, 0.6594], ["O", 0.9334, 0.4688, 0.9637], ["O", 0.4683, 0.871, 0.6855], ["O", 0.0709, 0.3658, 0.8752], ["O", 0.711, 0.4787, 0.8861], ["P", 0.4117, 0.1094, 0.8617], ["O", 0.8635, 0.3734, 0.8615], ["O", 0.2922, 0.1276, 0.8762], ["P", 0.227, 0.7088, 0.8184], ["P", 0.8422, 0.9947, 0.8348], ["O", 0.0703, 0.8635, 0.6484], ["P", 0.2929, 0.8153, 0.8779], ["O", 0.7249, 0.2231, 0.8206], ["O", 0.7113, 0.1724, 0.6592], ["O", 0.3251, 0.0242, 0.6644], ["Si", 0.9353, 0.367, 0.8929], ["O", 0.9197, 0.1585, 0.8467], ["O", 0.5421, 0.7319, 0.6164], ["O", 0.613, 0.2871, 0.9659], ["P", 0.7703, 0.1448, 0.795], ["O", 0.5505, 0.2257, 0.8749], ["O", 0.4366, 0.4763, 0.7309], ["P", 0.7983, 0.3693, 0.8331], ["O", 0.9662, 0.3482, 0.7075], ["O", 0.8152, 0.7273, 0.8783], ["N", 0.7511, 0.3008, 0.9108], ["O", 0.6401, 0.6267, 0.846], ["O", 0.5577, 0.4814, 0.9635], ["P", 0.5649, 0.9133, 0.7086], ["O", 0.4635, 0.7967, 0.9263], ["O", 0.0965, 0.7183, 0.8044], ["O", 0.2003, 0.3706, 0.9617], ["O", 0.6151, 0.6871, 0.6624], ["O", 0.6971, 0.4253, 0.8369], ["P", 0.9362, 0.6285, 0.8091], ["O", 0.8618, 0.17, 0.6214], ["O", 0.159, 0.3635, 0.6763], ["O", 0.213, 0.1799, 0.9199], ["O", 0.2473, 0.0714, 0.6158], ["O", 0.7141, 0.954, 0.6491], ["Si", 0.2315, 0.9556, 0.6373], ["O", 0.6649, 0.0269, 0.9225], ["P", 0.8139, 0.1203, 0.6512], ["P", 0.5205, 0.6162, 0.6369], ["O", 0.1723, 0.6755, 0.6625], ["O", 0.1884, 0.3185, 0.6217], ["O", 0.345, 0.5466, 0.9165], ["P", 0.124, 0.0863, 0.7167], ["O", 0.3771, 0.5356, 0.6507], ["Si", 0.2568, 0.3674, 0.6515], ["N", 0.6399, 0.0893, 0.7753], ["P", 0.1642, 0.6593, 0.6326], ["O", 0.4056, 0.1018, 0.832], ["P", 0.6349, 0.3342, 0.8998], ["P", 0.0218, 0.2688, 0.6942], ["O", 0.0095, 0.9455, 0.7211], ["P", 0.4497, 0.6891, 0.9026], ["O", 0.1989, 0.7741, 0.8535], ["Si", 0.1419, 0.8591, 0.9249], ["O", 0.9117, 0.4707, 0.8122], ["O", 0.3684, 0.727, 0.8797], ["P", 0.5607, 0.0333, 0.7487], ["N", 0.7317, 0.9019, 0.8583], ["P", 0.5431, 0.4785, 0.749], ["N", 0.3566, 0.2318, 0.9649], ["Si", 0.72, 0.8486, 0.672], ["O", 0.8672, 0.8515, 0.6672], ["P", 0.1515, 0.0752, 0.893], ["Si", 0.7553, 0.58, 0.8568], ["Si", 0.4062, 0.1865, 0.7367], ["O", 0.406, 0.9753, 0.8776], ["P", 0.518, 0.3351, 0.952], ["O", 0.2299, 0.8265, 0.6185], ["N", 0.8471, 0.6357, 0.7862], ["O", 0.8419, 0.7139, 0.6228], ["N", 0.5167, 0.3204, 0.92], ["O", 0.5458, 0.5108, 0.621], ["O", 0.224, 0.7939, 0.9066], ["O", 0.1953, 0.2939, 0.8395], ["O", 0.7041, 0.5777, 0.7404], ["N", 0.5833, 0.6997, 0.8931], ["O", 0.909, 0.6573, 0.8396], ["O", 0.1881, 0.5669, 0.8262], ["P", 0.3729, 0.1808, 0.6748], ["O", 0.9449, 0.9593, 0.8247], ["O", 0.5121, 0.0605, 0.6199], ["O", 0.7649, 0.8085, 0.7681], ["O", 0.641, 0.0759, 0.7188], ["O", 0.7034, 0.3319, 0.619], ["O", 0.5027, 0.8709, 0.74], ["O", 0.8007, 0.1771, 0.963], ["O", 0.5165, 0.3241, 0.754], ["O", 0.5776, 0.5494, 0.7791], ["O", 0.93, 0.2434, 0.9143], ["O", 0.0809, 0.2032, 0.7168], ["Si", 0.2877, 0.5258, 0.9491], ["O", 0.4466, 0.2162, 0.7039], ["P", 0.742, 0.6677, 0.77], ["O", 0.9572, 0.9739, 0.6212], ["P", 0.0753, 0.2518, 0.8571], ["N", 0.0748, 0.9228, 0.9025], ["O", 0.6842, 0.876, 0.7036], ["O", 0.0651, 0.1303, 0.8796], ["O", 0.4164, 0.6266, 0.9697], ["O", 0.2064, 0.1107, 0.6888], ["P", 0.6962, 0.7537, 0.8682], ["P", 0.932, 0.8492, 0.6389], ["P", 0.2277, 0.117, 0.9477], ["O", 0.0187, 0.5768, 0.6186], ["O", 0.7453, 0.0124, 0.8122], ["O", 0.5211, 0.2428, 0.6588], ["O", 0.1943, 0.5996, 0.9501], ["O", 0.2436, 0.1393, 0.7401], ["N", 0.0691, 0.7446, 0.9518], ["N", 0.9235, 0.142, 0.6734], ["P", 0.5789, 0.9163, 0.9445], ["O", 0.0093, 0.521, 0.9096], ["O", 0.2602, 0.6191, 0.6171], ["O", 0.3574, 0.8258, 0.8085], ["O", 0.6669, 0.8696, 0.9607], ["Si", 0.0422, 0.5785, 0.9417], ["Si", 0.7851, 0.1924, 0.9306], ["Si", 0.6082, 0.2001, 0.6385], ["O", 0.9115, 0.2402, 0.7859], ["O", 0.2673, 0.0025, 0.9412], ["O", 0.4948, 0.9601, 0.9627], ["O", 0.0892, 0.0475, 0.9634]]}, "definitions": "The barrier for holes is the channel's valence edge less the insulator's, and that for electrons is the insulator's conduction edge less the channel's. By our own rule, the glass's valence edge passes over one filled level for every 20 anions, which in oxides usually puts it 0.2 to 0.7 eV under the highest, and with nitrogen can put it further. Its conduction edge passes over up to as many empty levels that are spread over fewer than ten atoms.", "run_times": ["r²SCAN and HSE06 on the channel's crystal (4 atoms): 11 s on 16 vCPUs (Intel Xeon).", "melt, quench and vibrations of the glass with PET-MAD, 6 runs (110 atoms): 2,059 to 2,691 s each on 4 vCPUs (AMD EPYC).", "r²SCAN relaxation of the glass in the DFT code, with no result: 6,489 s on 16 vCPUs (Intel Xeon).", "r²SCAN relaxation of the glass in the DFT code, 5 runs (110 atoms): 301 to 938 s each on 16 vCPUs (Intel Xeon).", "levels of the glass in the DFT code, once with HSE06 and twice with dielectric-dependent PBE0, 5 runs (110 atoms): 314 to 472 s each on 16 vCPUs (Intel Xeon).", "melt and quench of the insulator on the channel with PET-MAD, 10 runs (296 atoms): 1,608 to 2,346 s each on 16 vCPUs (AMD EPYC).", "r²SCAN relaxation of the stack in the DFT code, 10 runs (386 atoms): 638 to 2,522 s each on 16 vCPUs (Intel Xeon)."]}